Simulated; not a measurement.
{"formula": "V2Co2Ni5", "space_group": "P-1", "property": "relaxed structure and formation energy", "method": {"name": "r²SCAN", "program": "dft", "known_error": "On magnetic metals in our tests, it missed measured formation enthalpies by 0.08 eV per atom and volumes by 2% on average. Its competing phases and elements may have used any of our builds. Put on one zero, their energies agreed within 0.13 meV per atom in nine of ten, but about one magnetic run in fifty ended in another state."}, "notes": ["A learned potential took the relaxation's first steps, and DFT finished it. No distortion of lower symmetry was looked for, except any that an order of spins or orbitals brings, so the crystal may be unstable against one.", "The hull is built from a list of measured and predicted phases of these elements, in the same method. Most of those were relaxed by a learned potential and then loosely by DFT, which in a few left the potential's cell as it was.", "In our tests the cohesive energies of 22 transition metals missed by 0.4 eV per atom on average, and a compound carries its elements' errors in proportion.", "The states at the Fermi level are averaged over about 0.1 eV.", "A label such as Ni1 counts that element's sites, in the structure's order.", "The formation energy is relative to bcc V, ferromagnetic fcc Co (lower in r²SCAN than its usual form) and ferromagnetic fcc Ni.", "Our list of phases has no other structure of this formula, so none was compared.", "r²SCAN puts the magnetic metals Cr, Fe and Co too low in energy beside many of their compounds, so one that has been made can seem unstable, most of all where that element is among its competing phases. In our tests, the formation energies of CoSb, Co₂P, Zr₂Co, HfCo₂, FeGe, FeSi and Cr₃Si lay about 0.1 to 0.2 eV per atom above measured ones, but those of Pt's alloys with Cr or Fe (CrPt₃, FePt, FePt₃ and Fe₃Pt) lay about as far below.", "r²SCAN can give a metal moments that are too large, or that the real one lacks, and can choose the wrong order."], "structure": {"cell": {"a": 4.276, "b": 4.362, "c": 5.583, "alpha": 74.88, "beta": 82.3, "gamma": 81.26}, "sites": [["V", "2i", 0.1237, 0.5648, 0.7613], ["Co", "2i", 0.3298, 0.6811, 0.3262], ["Ni", "1a", 0, 0, 0], ["Ni", "2i", 0.2242, 0.1168, 0.5529], ["Ni", "2i", 0.4399, 0.2249, 0.1104]], "relaxed_in": "r²SCAN", "before_relaxation": {"source": "a calculated one from the Alexandria database", "space_group": "P-1", "cell": {"a": 4.317, "b": 4.381, "c": 5.599, "alpha": 75.07, "beta": 82.81, "gamma": 80.89}, "sites": [["V", "2i", 0.1253, 0.5572, 0.7521], ["Co", "2i", 0.3243, 0.6703, 0.328], ["Ni", "1a", 0, 0, 0], ["Ni", "2i", 0.2273, 0.1102, 0.5523], ["Ni", "2i", 0.4376, 0.2237, 0.1078]]}}, "values": {"formation_energy_eV_per_atom": -0.075, "energy_above_hull_meV_per_atom": 102, "cohesive_energy_eV_per_atom": 4.75, "band_gap_eV": 0.0, "states_at_fermi_level_per_eV_per_atom": 0.95, "unenhanced_sommerfeld_coefficient_mJ_per_K2_per_mol_of_atoms": 2.25, "density_g_per_cm3": 8.62, "volume_Å3_per_atom": 10.99, "magnetic_order": "antiferromagnetic", "kind_of_order_is_decided_in_this_method": true, "net_moment_μB_per_formula_unit": 0.0, "dimensions_of_bonding": 3, "is_polar": false, "nearest_neighbours_Å": {"V–Co": 2.42, "Co–Ni": 2.45, "V–Ni": 2.45}, "neighbours": {"V": "3 Co (1 at 2.42, 1 at 2.46 and 1 at 2.51 Å), 8 Ni at 2.45 to 2.57 Å and 1 V at 2.68 Å [cuboctahedron]", "Co": "3 V (1 at 2.42, 1 at 2.46 and 1 at 2.51 Å), 8 Ni at 2.45 to 2.54 Å and 1 Co at 2.62 Å [cuboctahedron]", "Ni1": "2 Co at 2.45 Å, 6 Ni (2 at 2.46, 2 at 2.50 and 2 at 2.51 Å) and 4 V (2 at 2.55 and 2 at 2.57 Å) [cuboctahedron]", "Ni2": "3 V (1 at 2.45, 1 at 2.46 and 1 at 2.48 Å), 4 Co at 2.46 to 2.53 Å and 5 Ni at 2.47 to 2.54 Å [cuboctahedron]", "Ni3": "3 Co (1 at 2.45, 1 at 2.46 and 1 at 2.54 Å), 3 V (1 at 2.46, 1 at 2.52 and 1 at 2.53 Å) and 6 Ni at 2.46 to 2.54 Å [cuboctahedron]"}, "lowest_mixture_of_other_formulas": [{"formula": "VNi3", "space_group": "I4/mmm", "share_of_atoms": 0.741, "formation_energy_eV_per_atom": -0.223, "structure_is_from": "the Materials Project"}, {"formula": "Co", "share_of_atoms": 0.185}, {"formula": "VCo", "space_group": "Pm-3m", "share_of_atoms": 0.074, "formation_energy_eV_per_atom": -0.155, "structure_is_from": "the Materials Project"}], "energy_above_that_mixture_meV_per_atom": 102}, "run_times": {"relaxation_and_ground_state": ["The learned potential PET-OMat, first guess at the structure, which DFT may not use (9 atoms): 9 s on 4 vCPUs (Intel Xeon).", "r²SCAN single point (9 atoms, 96 k-points, spin-polarised): 2.7 min on 4 vCPUs (Intel Xeon).", "r²SCAN relaxation, 2 runs (spin-polarised): 53 s (9 atoms, 420 k-points, 6 steps) and 2.1 min (18 atoms, 243 k-points, 5 steps) on 16 vCPUs (Intel Xeon).", "r²SCAN single point, 27 runs: from 11 s (9 atoms, 486 k-points, light settings) to 2.5 min (18 atoms, 480 k-points, spin-polarised) on 16 vCPUs, summing to 19 min.", "r²SCAN single point with band energies, 3 runs (18 atoms, 480 k-points, spin-polarised): from 2.7 min to 3.2 min (both of those: bands at 206 k-points) on 16 vCPUs (Intel Xeon), summing to 9.0 min.", "Together these used 8.5 vCPU-hours."]}}